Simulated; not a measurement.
{"formula": "LaPtBi", "space_group": "P6_3mc", "property": "relaxed structure and formation energy", "method": {"name": "r²SCAN+rVV10", "program": "dft"}, "notes": ["A learned potential took the relaxation's first steps, and DFT finished it. No distortion of lower symmetry was looked for, except any that an order of spins or orbitals brings, so the crystal may be unstable against one.", "The values with spin–orbit coupling rest on a further run, with no atom moved. All the others leave it out. In our tests on four compounds of Pb, formation energies lay 0.12 eV per atom below measured enthalpies on average without the coupling, and 0.03 below with it.", "The hull is built from a list of measured and predicted phases of these elements, in the same method. Most of those were relaxed by a learned potential and then loosely by DFT, which in a few left the potential's cell as it was.", "In our tests the cohesive energies of 22 transition metals missed by 0.4 eV per atom on average, and a compound carries its elements' errors in proportion.", "Without spin–orbit coupling, which lowers free atoms of Tl, Pb, Bi and Po, the cohesive energy is too high.", "The formation energy is relative to double hcp La, fcc Pt and rhombohedral Bi."], "values": {"formation_energy_eV_per_atom": -1.079, "energy_above_hull_meV_per_atom": 68, "cohesive_energy_eV_per_atom": 5.38, "band_gap_eV": 0.0, "states_at_fermi_level_per_eV_per_atom": null, "unenhanced_sommerfeld_coefficient_mJ_per_K2_per_mol_of_atoms": null, "density_g_per_cm3": 11.53, "volume_Å3_per_atom": 26.08, "magnetic_order": "none", "formation_energy_with_spin_orbit_eV_per_atom": -1.027, "band_gap_with_spin_orbit_eV": 0.0, "states_at_fermi_level_with_spin_orbit_per_eV_per_atom": null, "dimensions_of_bonding": 3, "is_polar": true, "nearest_neighbours_Å": {"Pt–Bi": 2.78, "La–Pt": 3.14}, "neighbours": {"La": "6 Pt (3 at 3.14 and 3 at 3.70 Å) and 6 Bi (3 at 3.33 and 3 at 3.47 Å)", "Pt": "4 Bi (3 at 2.78 and 1 at 3.51 Å) and 6 La (3 at 3.14 and 3 at 3.70 Å)", "Bi": "4 Pt (3 at 2.78 and 1 at 3.51 Å) and 6 La (3 at 3.33 and 3 at 3.47 Å)"}, "lowest_mixture_of_other_formulas": [{"formula": "La3Pt3Bi4", "space_group": "I-43d", "share_of_atoms": 0.631, "formation_energy_eV_per_atom": -1.026, "structure_is_from": "the Materials Project"}, {"formula": "La7Pt16", "space_group": "I-42m", "share_of_atoms": 0.207, "formation_energy_eV_per_atom": -1.123, "structure_is_by_analogy": true}, {"formula": "LaBi", "space_group": "Fm-3m", "share_of_atoms": 0.162, "formation_energy_eV_per_atom": -1.305, "structure_is_from": "the Materials Project"}], "energy_above_that_mixture_meV_per_atom": 12}, "structure": {"cell": {"a": 4.702, "c": 8.171}, "sites": [["La", "2a", 0, 0, 0], ["Pt", "2b", "1/3", "2/3", 0.1926], ["Bi", "2b", "1/3", "2/3", 0.7636]], "relaxed_in": "r²SCAN+rVV10", "before_relaxation": {"source": "a calculated one from the Alexandria database", "space_group": "P6_3mc", "cell": {"a": 4.771, "c": 8.12}, "sites": [["La", "2a", 0, 0, 0], ["Pt", "2b", "1/3", "2/3", 0.1749], ["Bi", "2b", "1/3", "2/3", 0.7654]]}}, "notes_on_the_results": {"notes": ["The crystal lies 68 meV per atom above another structure of this formula, one from the Materials Project in space group F-43m. That structure has a formation energy of −1.148 eV per atom and 27.5 Å³ per atom, and is listed with 3 atoms in its primitive cell. On its own mesh of k-points, that structure's gap is zero in r²SCAN+rVV10.", "No lower state came from starting with parallel spins.", "It has no gap, as the valence and conduction bands overlap, by at least 0.24 eV.", "With spin–orbit coupling it has no gap, as the valence and conduction bands overlap by at least 0.03 eV. Without it there is none, as they overlap by at least 0.24 eV. The two overlaps come from different k-points, so a change in them needn't all be the coupling's.", "No value is given for the states at the Fermi level or the Sommerfeld coefficient, since the states vary too steeply with energy there for an average to describe them."], "on_the_method": {"known_error": "On compounds with a large volume per atom in our tests, it missed measured formation enthalpies by 0.06 eV per atom and volumes by 1.7% on average. Its competing phases and elements may have used any of our builds. Put on one zero, their energies agreed within 0.13 meV per atom in nine of ten, but about one magnetic run in fifty ended in another state."}}, "run_times": {"relaxation_and_ground_state": ["The learned potential PET-MAD, first guess at the structure, which DFT may not use (6 atoms): 13 s on 4 vCPUs (AMD EPYC).", "r²SCAN+rVV10 single point, 5 runs (6 atoms): from 9 s (320 k-points, light settings) to 20 s (726 k-points) on 4 vCPUs (Intel Xeon), summing to 75 s.", "r²SCAN+rVV10 relaxation (6 atoms, 320 k-points, 7 steps): 29 s on 4 vCPUs (Intel Xeon).", "r²SCAN+rVV10 single point with band energies, 3 runs (6 atoms, 405 k-points): from 12 s (bands at 10 k-points) to 34 s (bands at 128 k-points) on 4 vCPUs (Intel Xeon), summing to 65 s.", "r²SCAN+rVV10 single point with band energies (6 atoms, 405 k-points, bands at 385 k-points): 21 s on 16 vCPUs (Intel Xeon).", "r²SCAN+rVV10 single point with density of states (6 atoms, 144 k-points, 1,152-point k-mesh for the density of states): 22 s on 4 vCPUs (Intel Xeon).", "r²SCAN+rVV10+SOC single point with density of states (6 atoms, 144 k-points, 1,152-point k-mesh for the density of states): 39 s on 16 vCPUs (AMD EPYC).", "r²SCAN+rVV10+SOC single point with band energies (6 atoms, 144 k-points, bands at 11 k-points): 18 s on 16 vCPUs (Intel Xeon).", "Together these used 34 vCPU-minutes."]}}